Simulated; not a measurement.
{"formula": "Na2NiMn2O6", "space_group": "C2/m", "property": "magnetic ordering temperature, exchange couplings and magnons", "method": {"name": "r²SCAN+U (U = 2.4 eV on Ni and 1.7 eV on Mn) fit to collinear orders' energies, with a classical Monte Carlo", "program": "The DFT code and UppASD 6.0.2", "known_error": "On oxides and fluorides with a U it was mostly too low, and came within a quarter of the measured ordering temperature for 7 of 9 in our first test but only 1 of 11 in a second, where it gave 0.1 to 2 times the measured one, and it was far too high for a ferromagnetic iodide."}, "notes": ["These values belong to the calculated collinear order, which may well not be the real one, and another order would have others.", "The couplings are from the energies of collinear orders, with the relaxed crystal held. 25 runs were made, in cells of up to 22 atoms. The k-meshes have 45 to 100 points.", "The model leaves out anisotropy, which can hold a collinear order against a small gain.", "The Curie–Weiss temperature is much rougher than an ordering temperature, and can have the wrong sign where couplings compete.", "A coupling's neighbours are the number of such pairs that an atom of its first site has, on average.", "With a U the couplings and magnons may still be too strong. Classical spins order too low, which can hide that in the temperature.", "The remaining notes are on the crystal's structure and ground state.", "In our tests on oxides, the gap in r²SCAN with a U missed measured ones by 0.5 eV on average, and was about as often too wide as too narrow.", "r²SCAN+U can choose the wrong magnetic order, or give one to a crystal that really has none."], "caution": "Some of these results are doubtful; see the notes after them.", "structure": {"cell": {"a": 5.001, "b": 8.756, "c": 5.623, "beta": 106.14}, "sites": [["Na", "4g", 0, 0.1607, 0], ["Ni", "2c", 0, 0, 0.5], ["Mn", "4h", 0, 0.3347, 0.5], ["O", "4i", 0.2914, 0, 0.3111], ["O", "8j", 0.2342, 0.1798, 0.689]], "relaxed_in": "r²SCAN+U (U = 2.4 eV on Ni and 1.7 eV on Mn)", "starting_structure": "a guess, made by putting other elements into another crystal's structure, and relaxing or resizing it with learned potentials"}, "values": {"curie_temperature_K": null, "mean_field_temperature_K": null, "curie_weiss_temperature_K": -31, "model_keeps_the_order": false, "magnon_bandwidth_meV": null, "mean_spins_with_what_they_induce_μB": {"Ni": 2.0, "Mn": 3.0}, "chief_couplings": [{"pair": "Ni–Mn", "distance_Å": 2.89, "neighbours": 4, "spins": "opposed", "J_meV": -5.6}, {"pair": "Ni–Mn", "distance_Å": 2.93, "neighbours": 2, "spins": "opposed", "J_meV": -9.2}, {"pair": "Ni–Mn", "distance_Å": 5.8, "neighbours": 4, "spins": "opposed", "J_meV": 2.4}, {"pair": "Ni–Mn", "distance_Å": 6.34, "neighbours": 4, "spins": "opposed", "J_meV": 0.05}, {"pair": "Mn–Mn", "distance_Å": 2.9, "neighbours": 2, "spins": "parallel", "J_meV": 4.1}, {"pair": "Mn–Mn", "distance_Å": 2.9, "neighbours": 1, "spins": "parallel", "J_meV": 2.7}, {"pair": "Mn–Mn", "distance_Å": 5.0, "neighbours": 2, "spins": "parallel", "J_meV": 0.23}, {"pair": "Mn–Mn", "distance_Å": 5.04, "neighbours": 4, "spins": "parallel", "J_meV": 0.17}, {"pair": "Mn–Mn", "distance_Å": 5.78, "neighbours": 2, "spins": "parallel", "J_meV": -0.6}]}, "ground_state": {"method": "r²SCAN+U", "program": "dft", "energy_above_hull_meV_per_atom": 0, "magnetic_order": "ferrimagnetic", "kind_of_order_is_decided_in_this_method": false}, "notes_on_the_results": {"notes": ["They are fitted to E = −Σ J e·e over pairs of unit vectors, so a positive J favours parallel spins. There are 16 couplings, out to 6.3 Å, which take in those of longer bonds. Of the couplings, 7 are too small to tell from none, and taken as none. The fit has no separate term for 2 bonds within that reach, the shortest at 5.83 Å, so their couplings are either missing or taken in by others. The fit misses the energies by 0.05 meV per spin, where those energies span 25 meV per spin.", "All of one atom's couplings add up to: Ni +31.0, Mn +26.4 meV. In such a sum each counts as positive where it favours this order. In the model, parallel spins lie 21 meV per spin above this order, with the structure held.", "Cooled in UppASD, the model ends in a spiral or canted state, 0.52 meV per spin below this order. That gain is 3.6% of the cooled state's energy. In that state the Ni–Mn pairs at 2.89 Å that are opposed in this order have a mean cosine of −0.77, and the Ni–Mn pairs at 5.80 Å that are opposed in this order have a mean cosine of −0.17.", "In a classical Monte Carlo (UppASD) the cooled state orders at 35 K, against 112 K in mean field. Since that state isn't the collinear order that was calculated, neither of its temperatures is given as a value. In one direction its order has next to no stiffness, since its layers or chains are hardly coupled or since couplings cancel, and a lone layer or chain of such spins never quite orders. So the Monte Carlo's figure is only an estimate: the temperature at which the order spreads across the finite sample that was simulated, or across one of its layers. Whether and where the real crystal orders would depend on its anisotropy and on quantum fluctuations, which are left out. In a ferrimagnet the Curie–Weiss temperature describes only the susceptibility far above the transition, and says little about the transition itself.", "With the same couplings, quantum spins that all had one S would have mean-field and Curie–Weiss temperatures (S + 1)/S times as large as these classical ones. But the model's moments differ in size, and if the real spins do too, no such factor holds.", "The remaining notes are on the crystal's structure and ground state.", "The magnetic order is undecided, since the lowest states are too close to rank with confidence.", "The gap depends on the order: in r²SCAN+U and on the same k-points, another state, with opposed spins and no net moment, has a gap that is 0.09 eV wider."]}, "run_times": {"this_property": ["r²SCAN+U single point, 16 runs (spin-polarised): from 16 s to 33 s (both of those: 22 atoms, 45 k-points) on 4 vCPUs (Intel Xeon), summing to 6.3 min.", "r²SCAN+U single point, 9 runs (22 atoms, 48 k-points, spin-polarised): 8 to 27 s each on 16 vCPUs (Intel Xeon), summing to 2.0 min.", "UppASD, classical Heisenberg Monte Carlo temperature scan with the model's ground state (3 spins and 25 couplings per cell, supercells of some thousands of spins): 34 s on 16 vCPUs (Intel Xeon).", "Together these used 66 vCPU-minutes."]}}